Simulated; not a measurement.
{"formula": "PrOs2", "space_group": "P6_3/mmc", "property": "Mössbauer parameters", "of": {"nucleus": "189Os"}, "method": {"name": "r²SCAN", "program": "our DFT code", "known_error": "These runs use's own PAW data, which differ from the ground state's."}, "notes": ["The parameters are for atoms at rest. Velocities are for the γ ray of 36.2 keV. The coupling is eQVzz, for the ground level's tabulated quadrupole moment Q of +860 mb (Stone, IAEA, INDC(NDS)-0833, 2021). A site's number counts its element's sites in the structure's order.", "The isomer shift is against a source of ¹⁸⁹Ir, from the density at the nucleus by a straight line that is fitted to the measured shifts of 5 sites. So few sites, none of them in an alloy, make the known error itself unsure, and three of them are complex ions, which we calculated in salts of our own choice. We haven't compared this nucleus's calculated couplings with measured ones. Any hyperfine field from the 4f moments of Pr is left out.", "Spin–orbit coupling is left out, which can move the gradients at and beside Os. In our tests it moved some heavy elements' by next to nothing, and Bi's in Bi₂Se₃ by over half.", "The remaining notes are on the crystal's structure and ground state.", "Pr is calculated as trivalent, with its 4f electrons held in the core, so their moment and levels are left out. Its PAW file is pslibrary's, regenerated with an added f projector that was set by agreement with VASP.", "The ground state's values with spin–orbit coupling are our DFT code's without it, plus the changes that VASP finds in r²SCAN, since our DFT code can't add it with our PAW files that hold 4f electrons in the core."], "caution": "The crystal's structure or ground state is in some doubt; see the notes after the results.", "structure": {"cell": {"a": 5.345, "c": 9.202}, "sites": [["Pr", "4f", "1/3", "2/3", 0.0647], ["Os", "2a", 0, 0, 0], ["Os", "6h", 0.8308, 0.6616, 0.25]], "relaxed_in": "r²SCAN", "starting_structure": "a calculated one from the Materials Project"}, "values": {"sites": {"Os1": {"isomer_shift_mm_per_s": -1.06, "quadrupole_coupling_mm_per_s": -14.72, "Vzz_1e21_V_per_m2": -20.7, "asymmetry": 0, "Vzz_axis": "along c"}, "Os2": {"isomer_shift_mm_per_s": -1.5, "quadrupole_coupling_mm_per_s": -12.53, "Vzz_1e21_V_per_m2": -17.6, "asymmetry": 0.07, "Vzz_axis": "at right angles to c"}}, "mean_isomer_shift_mm_per_s": -1.39}, "ground_state": {"method": "r²SCAN", "program": "our DFT code", "energy_above_hull_meV_per_atom": 9, "magnetic_order_without_4f_moments": "none"}, "notes_on_the_results": {"notes": ["At Os2, a coarser mesh of k-points changes the quadrupole coupling by 1.13 mm/s.", "By Löwdin's projections in our DFT code, Os1's d orbitals hold 7.00 electrons, and dxy + dx²−y² − (dxz + dyz)/2 − dz² is +0.27, with z along the axis of Vzz; Os2's d orbitals hold 6.94 electrons, and dxy + dx²−y² − (dxz + dyz)/2 − dz² is +0.25, with z along the axis of Vzz. These counts move charge from anions to cations, so they compare only between sites with like neighbours, and to about 0.03 electron. A positive imbalance makes Vzz more positive, but uneven p orbitals, which aren't counted, often outweigh it.", "The remaining notes are on the crystal's structure and ground state.", "Learned potentials relaxed some other structures of this formula and put them higher, and DFT didn't calculate them, so one may still be lower."]}, "run_times": {"this_property": ["Our DFT code, r²SCAN single point with electric field gradients (12 atoms, 1,008 k-points): 60 s on 4 vCPUs (Intel Xeon).", "Our DFT code, r²SCAN single point with electric field gradients on a coarser k-mesh as a check (12 atoms, 486 k-points): 44 s on 4 vCPUs (Intel Xeon).", "Our DFT code, r²SCAN single point (12 atoms, 486 k-points): 32 s on 4 vCPUs (AMD EPYC).", "Together these used 9.1 vCPU-minutes."]}}